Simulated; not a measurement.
{"formula": "Cu3NbO4", "space_group": "I-42m", "property": "Seebeck coefficient against doping and temperature", "of": {"carriers": "electrons"}, "method": {"name": "Boltzmann equation at a constant relaxation time, on r²SCAN's bands with spin–orbit coupling", "program": "The DFT code and BoltzTraP2 26.3.1", "known_error": "In our tests on six undoped semimetals at 300 K, it had the wrong sign in four, and missed the measured coefficients by 9 to 177 μV/K. In later tests with the DFT code on ScAs and WSi₂, whose bands overlap by over 1 eV, it had the right signs, and missed their small coefficients by up to 7 μV/K. In our tests on 18 doped crystals with gaps under 1 eV in r²SCAN, it missed 76 measured coefficients by 24 μV/K in the median, and nine in ten by under 100."}, "notes": ["BoltzTraP2 interpolated the bands from 102 k-points that symmetry leaves distinct, and misses further points near the edges by about 2 meV.", "Each mass is that of one parabolic band with as many electrons and the same conductivity or Seebeck coefficient. Those are of the electrons alone, and count the undoped crystal's own among them.", "The values without an axis are for grains of all orientations side by side.", "While one sign of carrier conducts, the coefficient depends on how the relaxation time changes with energy, and not on its length. The second set of values has scattering in proportion to the density of states, which in doped crystals missed measurements by more, nearly always falling short, and sometimes had the wrong sign. Among undoped semimetals it had the measured sign in CoSi, NbP, NbAs, TaAs and ScAs, but on r²SCAN's bands not in Fe₂VAl.", "Doping only moves the Fermi level in the static crystal's bands, which is crude at 10²¹ per cm³. Phonon drag and polarons are left out, and whether the crystal can be so doped or so heated isn't calculated.", "The remaining notes are on the crystal's structure and ground state.", "r²SCAN binds monovalent Cu in oxides too weakly against divalent Cu and the metal, by about 0.1 eV for each Cu atom in our test against measurement. So it makes Cu₂O unstable against CuO and Cu, though the real one is stable.", "r²SCAN puts Cu's and Ag's filled d levels too high, so such a compound's gap is typically 0.8 to 1.5 eV too narrow, and can close."], "caution": "Some of these results are doubtful; see the notes after them.", "structure": {"cell": {"a": 4.65, "c": 9.142}, "sites": [["Cu", "2a", 0, 0, 0], ["Cu", "4d", 0, 0.5, 0.25], ["Nb", "2b", 0, 0, 0.5], ["O", "8i", 0.2347, 0.2347, 0.3816]], "relaxed_in": "r²SCAN", "starting_structure": "a calculated one from the Open Quantum Materials Database"}, "values": {"net_doping_per_cm3": [1e+18, 1e+19, 1e+20, 1e+21], "seebeck_coefficient_microvolt_per_K": {"300 K": [-40, -46, -65, null], "600 K": [-71, -72, -78, null], "900 K": [-85, -85, -86, null]}, "seebeck_coefficient_with_scattering_by_density_of_states_microvolt_per_K": {"300 K": [-70, -68, -46, null], "600 K": [-76, -75, -65, null], "900 K": [-75, -75, -69, null]}, "seebeck_coefficient_by_axis_microvolt_per_K": {"a": {"300 K": [-59, -64, -69, null], "600 K": [-82, -82, -84, null], "900 K": [-92, -92, -91, null]}, "c": {"300 K": [-12, -20, -58, null], "600 K": [-54, -55, -67, null], "900 K": [-74, -74, -76, null]}}, "conductivity_over_relaxation_time_1e18_per_ohm_m_s": {"300 K": [3.1, 3.2, 5.5, null], "600 K": [7.5, 7.7, 9.1, null], "900 K": [13, 13, 15, null]}, "conductivity_over_relaxation_time_by_axis_1e18_per_ohm_m_s": {"a": {"300 K": [2.7, 2.8, 5.2, null], "600 K": [7.1, 7.2, 8.7, null], "900 K": [13, 13, 14, null]}, "c": {"300 K": [3.8, 3.9, 6.1, null], "600 K": [8.4, 8.5, 9.9, null], "900 K": [14, 14, 15, null]}}, "undoped_seebeck_coefficient_microvolt_per_K": {"300 K": -39, "600 K": -71, "900 K": -85}, "undoped_seebeck_coefficient_with_scattering_by_density_of_states_microvolt_per_K": {"300 K": -71, "600 K": -76, "900 K": -75}, "undoped_seebeck_coefficient_by_axis_microvolt_per_K": {"a": {"300 K": -59, "600 K": -82, "900 K": -92}, "c": {"300 K": -11, "600 K": -54, "900 K": -74}}, "undoped_conductivity_over_relaxation_time_1e18_per_ohm_m_s": {"300 K": 3.1, "600 K": 7.5, "900 K": 13}, "undoped_conductivity_over_relaxation_time_by_axis_1e18_per_ohm_m_s": {"a": {"300 K": 2.7, "600 K": 7.1, "900 K": 13}, "c": {"300 K": 3.8, "600 K": 8.4, "900 K": 14}}, "undoped_carriers_of_each_sign_per_cm3": {"300 K": 5e+19, "600 K": 1.4e+20, "900 K": 2.5e+20}, "fermi_level_above_the_conduction_band_bottom_eV": {"300 K": [0.09, 0.1, 0.16, null], "600 K": [0.17, 0.18, 0.21, null], "900 K": [0.25, 0.25, 0.28, null]}, "conductivity_mass_in_electron_masses": {"300 K": [0.53, 0.53, 0.54, null], "600 K": [0.55, 0.55, 0.56, null], "900 K": [0.57, 0.57, 0.57, null]}, "seebeck_mass_in_electron_masses": {"300 K": [0.5, 0.5, 0.53, null], "600 K": [0.53, 0.53, 0.53, null], "900 K": [0.54, 0.54, 0.54, null]}, "highest_power_factor_over_relaxation_time_1e10_W_per_m_K2_s": {"300 K": 2.3, "600 K": 6.8, "900 K": 13}, "doping_at_that_power_factor_per_cm3": {"300 K": 1e+20, "600 K": 3e+20, "900 K": 4e+20}, "seebeck_coefficient_at_that_power_factor_microvolt_per_K": {"300 K": -60, "600 K": -68, "900 K": -74}, "overlap_of_these_bands_eV": 0.03}, "ground_state": {"method": "r²SCAN", "program": "dft", "energy_above_hull_meV_per_atom": 206, "magnetic_order": "none"}, "notes_on_the_results": {"notes": ["The undoped crystal's own electrons and holes change the coefficient by 10 μV/K or more up to 10¹⁹ per cm³ at 300 K, up to 10²⁰ at 600 K and up to 10²⁰ at 900 K, and the second set's often at heavier doping and lower temperature too. Those values hang on the overlap, and on giving electrons and holes the same relaxation time. r²SCAN can close a real gap. HSE06 gives these bands a gap of 1.35 eV.", "The bands have an overlap of 0.03 eV, against a gap or overlap of under 0.05 eV without spin–orbit coupling. A narrow gap or an overlap can change much with the method, and these results with it.", "Within 0.3 eV of their bottom, the conduction bands have minima at Γ (one valley).", "If the real crystal has a gap, even HSE06 may leave it too narrow or closed, since the structure was relaxed without one, which can move the bonds that set it.", "The undoped values hang on the overlap, and the coefficient above all on the assumption that electrons and holes have the same relaxation time.", "A null Seebeck coefficient at one doping is where the Fermi level would lie over 0.5 eV beyond the overlap, which wasn't calculated.", "The highest power factor is sought among the dopings of 10¹⁷ to 10²¹ per cm³ that give the coefficient the carriers' own sign, and leave the Fermi level within 0.5 eV of the overlap. At 300, 600 and 900 K its coefficient is under 100 μV/K in size, so the carriers' own conduction of heat would leave a poor thermoelectric."]}, "run_times": {"this_property": ["r²SCAN+SOC single point with band energies, 3 runs (8 atoms, 600 k-points): from 10 s (bands at 69 k-points) to 35 s (bands at 13 k-points) on 16 vCPUs, summing to 77 s.", "BoltzTraP2, band interpolation and Boltzmann transport (8 atoms, 22 bands, 102 irreducible k-points): 14 s on 4 vCPUs (AMD EPYC).", "BoltzTraP2, band interpolation and search for valleys (8 atoms, 22 bands, 102 irreducible k-points): 4 s on 4 vCPUs (AMD EPYC).", "Together these used 22 vCPU-minutes."]}}